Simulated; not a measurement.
{"fragment": "CH2CCHCC", "formula": "C5H3", "face": "NiAl(110)", "about": "Part of a network of reactions for the thermal atomic layer deposition of NiAl on itself. The slab was cut from the crystal at rev-vdW-DF2's lattice (a = 2.881 Å), and is 6.2 Å thick, with its lowest 50% of atoms held and Al and Ni outermost. In rev-vdW-DF2 it had the lowest surface energy of 8 endings of 5 low-index faces that aren't polar, each in its smallest cell, at chemical potentials midway between those of the film's equilibria with its two neighbouring solids. In rev-vdW-DF2's tests of this slab with Cl, CO and an adatom, a finer k-mesh than the energies' moved an energy of adsorption by up to 0.02 eV (1.2%), a wider cell (where the site was the same) by 0.01 eV (1.1%), and more held layers by 0.04 eV (2.9%), where the percentages are of those energies' mean size.", "method": "Plane-wave PAW DFT. rev-vdW-DF2 made the structures and vibrations, from starts that learned potentials proposed, and r²SCAN+rVV10, optB88-vdW and RPBE are single points on those structures. optB88-vdW is close kin to rev-vdW-DF2, so their agreement shows little, and RPBE has no dispersion, so it binds large fragments too weakly. A star marks what is adsorbed. Each fragment is alone in its cell on a clean face, where a film that grows is crowded and rough. Energies are electronic, with no zero-point energy unless they say so. The slab is Al32Ni32, with its lowest 32 atoms held, in a cell of 0.94 nm² by 22.5 Å, with a dipole correction. Its k-mesh is 2×2 shifted for structures and 3×3 for energies, which are extrapolated from a Gaussian smearing of 0.2 eV. Each energy had a search for lower electronic states. rev-vdW-DF2's also tested for a magnet, and the other methods have spin only where it found one. Free molecules and solids were relaxed in rev-vdW-DF2 too, in cells and meshes of their own, and each method has one cutoff for them and the slab. Atoms count as bonded within 1.22 times the sum of their covalent radii plus 0.1 Å, and hollows of different stacking aren't told apart. Wavenumbers are with the slab held still, so by the reduced mass the stretch of a bond to one of its atoms is too low, by up to about half where that atom is much the lighter.", "search": "The learned potential PET-MAD relaxed 112 starts, which were made by docking it at random sites. It then tried 96 changes to the lowest. Another learned potential relaxed 144 more starts. DFT relaxed 5 of the proposed structures.", "known_errors": ["Against 9 binding energies of H, O and small molecules on Ru, Rh and Ir, derived from measurements, the mean absolute error was 0.33 eV (29% of the mean size) in rev-vdW-DF2, 0.49 (43%) in r²SCAN+rVV10, 0.33 (29%) in optB88-vdW and 0.29 (25%) in RPBE. In rev-vdW-DF2, all of them were too strong. RPBE's error is mostly that of NH₃ and two alkanes, which it binds too weakly or not at all. In rev-vdW-DF2, 7 differences between them of over 0.2 eV (0.61 on average) were 25% off, and 100% had the right sign. So rev-vdW-DF2 missed our pass mark (0.2 eV and 25%, with differences under 50% off and 85% right in sign). Trends between faces are barely tested. No measured case had a halogen, a precursor or a large ligand, or was on Mo or a compound.", "A random 75 early fragments were searched again, about three times as hard and from another seed. In rev-vdW-DF2 that found a state over 0.1 eV lower (3% of a mean formation energy) in 6 of them, by at most 0.8 eV. The larger ones among them had had about 50 to 65 starts on PET-MAD, where later ones have 112."], "first_starts_that_became_something_else_on_PET-MAD": {"cyclo[C(CH2)CCCH]*": 1}, "formation_energy_eV": {"reaction": "5 CH4(g) → CH2CCHCC* + 8.5 H2(g)", "rev-vdW-DF2": 6.88, "r²SCAN+rVV10": 7.44, "optB88-vdW": 6.88, "RPBE": 8.57, "range": "1.69 eV, 23% of their mean size (0.56 eV without RPBE)", "signs": "agree"}, "in_rev-vdW-DF2": {"bonded": "C to 1 Al and 2 Ni; C to 1 Al and 1 Ni (×2); C to 1 Al; C to 1 Ni", "bonds_to_the_slab_Å": {"C1–Ni(s)": [1.96, 2.06], "C1–Al(s)": [1.98], "C2–Ni(s)": [1.98], "C2–Al(s)": [2.2], "C3–Al(s)": [2.25], "C5–Al(s)": [2.02], "C5–Ni(s)": [2.11], "C6–Ni(s)": [2.14]}, "own_bonds_Å": {"C1–C2": 1.34, "C2–C3": 1.4, "C3–H4": 1.1, "C3–C5": 1.46, "C5–C6": 1.41, "C6–H7": 1.09, "C6–H8": 1.1}, "bader_charge_e": -2.24, "bader_charges_e": {"C1": -0.83, "C2": -0.49, "C3": -0.2, "H4": 0.06, "C5": -0.66, "C6": -0.16, "H7": 0.02, "H8": 0.02}, "work_function_eV": {"clean": 4.89, "with_it": 4.5}, "d_band_centre_of_the_bonded_atoms_when_clean_eV": -1.53, "largest_move_of_a_slab_atom_Å": 0.25, "wavenumbers_cm-1": "168 207 245 283 329 351 406 438 469 494 583 735 768 898 912 1046 1137 1215 1329 1437 1584 2978 2989 3051", "poses_and_their_eV_above_it_on_the_structures_mesh": [["C to 1 Al and 2 Ni; C to 1 Al and 1 Ni (×2); C to 1 Al; C to 1 Ni", 0.0], ["C to 2 Al and 2 Ni; C to 1 Al and 1 Ni (×2); C to 1 Ni (×2)", 0.41], ["C to 2 Al and 1 Ni (×2); C to 1 Al and 1 Ni; C to 1 Ni; C to 1 Al", 0.45], ["C to 2 Al and 2 Ni; C to 1 Ni (×2); C to 1 Al and 1 Ni", 0.59]], "structure_Å": "C1 0.00 0.00 0.99; C2 0.41 -1.21 1.42; C3 1.38 -2.03 1.98; H4 2.00 -1.65 2.81; C5 1.45 -3.43 1.58; C6 2.47 -4.28 2.05; H7 2.27 -5.35 2.14; H8 3.23 -3.90 2.75; Al(s) -1.47 0.96 0.07; Ni(s) 1.20 1.12 -0.09; Ni(s) -0.76 -1.53 -0.15; Al(s) 2.01 -1.37 -0.08; Al(s) 0.13 -3.85 0.10; Ni(s) 2.78 -3.79 -0.01"}, "run_times": ["a search for a fragment's poses with the learned potential PET-MAD (72 atoms): 386 s on 16 vCPUs (AMD EPYC).", "relaxations with a learned potential, and not DFT (72 atoms): 25 s on one shared H100.", "rev-vdW-DF2 relaxation of a slab, 6 runs (64 to 72 atoms): 23 to 84 s each on 16 vCPUs (AMD EPYC).", "rev-vdW-DF2 single point on a slab, with a search for lower electronic states, 3 runs (64 to 72 atoms): 11 to 202 s each on 16 vCPUs (AMD EPYC).", "r²SCAN+rVV10 single point on a slab, with a search for lower electronic states, 2 runs (64 to 72 atoms): 71 to 90 s each on 16 vCPUs (AMD EPYC).", "optB88-vdW single point on a slab, with a search for lower electronic states, 2 runs (64 to 72 atoms): 18 to 39 s each on 16 vCPUs (AMD EPYC).", "RPBE single point on a slab, with a search for lower electronic states, 2 runs (64 to 72 atoms): 17 to 29 s each on 16 vCPUs (AMD EPYC).", "rev-vdW-DF2 force constants of an adsorbate by finite differences in the DFT code, 2 runs (72 atoms): 256 to 313 s each on 16 vCPUs (AMD EPYC)."]}